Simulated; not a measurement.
{"formula": "Pd3PtCu", "space_group": "P2_1/m", "property": "electric field gradients and quadrupole couplings", "method": {"name": "r²SCAN", "program": "our DFT code", "known_error": "These runs use our DFT code's usual PAW data, as the ground state did."}, "notes": ["The gradients are for atoms at rest. Vzz is the tensor's principal value of largest size. A coupling is the size of eQVzz/h, for the isotope's tabulated quadrupole moment Q (Stone, IAEA, INDC(NDS)-0833, 2021). A site's number counts its element's sites in the structure's order.", "Spin–orbit coupling is left out, which can move the gradients at and beside Pt. In our tests it moved some heavy elements' by next to nothing, and Bi's in Bi₂Se₃ by over half.", "We haven't compared a gradient at Pt with measurement, so the known error doesn't cover it.", "The gradients are those of the magnetic state, whose order, uneven filling of the orbitals or slight distortion can give a site a gradient or an asymmetry that the structure's symmetry forbids. Where it makes a site's atoms differ, the largest is given. An NQR line leaves out the hyperfine field of that order, which would split it.", "The remaining notes are on the crystal's structure and ground state.", "The magnetic orders were compared without spin–orbit coupling, which is strong on Pt, and can change which is lowest."], "caution": "Some of these results are doubtful; see the notes after them.", "structure": {"cell": {"a": 4.717, "b": 4.513, "c": 7.193, "beta": 109.2}, "sites": [["Pd", "2e", 0.0365, 0.25, 0.4014], ["Pd", "2e", 0.4414, 0.25, 0.1978], ["Pd", "2e", 0.8318, 0.25, 0.9965], ["Pt", "2e", 0.6304, 0.25, 0.6052], ["Cu", "2e", 0.2293, 0.25, 0.8011]], "relaxed_in": "r²SCAN", "starting_structure": "a calculated one from the Alexandria database"}, "values": {"sites": {"Pd1": {"Vzz_1e21_V_per_m2": -0.75, "asymmetry": 0.24, "isotope": "105Pd", "quadrupole_coupling_size_MHz": 12.0, "highest_NQR_line_MHz": 3.57}, "Pd2": {"Vzz_1e21_V_per_m2": 1.82, "asymmetry": 0.57, "isotope": "105Pd", "quadrupole_coupling_size_MHz": 29.0, "highest_NQR_line_MHz": 8.23}, "Pd3": {"Vzz_1e21_V_per_m2": 1.61, "asymmetry": 0.14, "isotope": "105Pd", "quadrupole_coupling_size_MHz": 25.7, "highest_NQR_line_MHz": 7.67}, "Pt": {"Vzz_1e21_V_per_m2": 2.68, "asymmetry": 0.7, "Vzz_axis": "at 31° to its shortest bond (to Pd)"}, "Cu": {"Vzz_1e21_V_per_m2": 0.36, "asymmetry": 0.69, "isotope": "63Cu", "quadrupole_coupling_size_MHz": 1.93, "highest_NQR_line_MHz": 1.04}}}, "ground_state": {"method": "r²SCAN", "program": "our DFT code", "energy_above_hull_meV_per_atom": 53, "magnetic_order": "ferromagnetic"}, "notes_on_the_results": {"notes": ["By Löwdin's projections in our DFT code, Pt's d orbitals hold 9.00 electrons, and dxy + dx²−y² − (dxz + dyz)/2 − dz² is +0.05, with z along the axis of Vzz. These counts move charge from anions to cations, so they compare only between sites with like neighbours, and to about 0.03 electron. A positive imbalance makes Vzz more positive, but uneven p orbitals, which aren't counted, often outweigh it.", "The gradient at Pd1, Pd2, Pd3 and Pt is what is left of large parts that cancel. In our repeats of gradients over 0.3 × 10²¹ V/m² that passed our other checks, our DFT code's and VASP's sizes differed by over a quarter at 3 of 36 sites of Pd.", "At Pd1, Pd2, Pd3 and Cu, a coarser mesh of k-points may change the gradient by up to a quarter, or by 0.04 × 10²¹ V/m² where it is small.", "The remaining notes are on the crystal's structure and ground state.", "DFT often gives a metal weak moments that the real one lacks, so this one's may not be real."]}, "run_times": {"this_property": ["Our DFT code, r²SCAN single point with electric field gradients (10 atoms, 2,652 k-points, spin-polarised): 7.1 min on 16 vCPUs (Intel Xeon).", "Our DFT code, r²SCAN single point with electric field gradients on a coarser k-mesh as a check (10 atoms, 1,260 k-points, spin-polarised): 2.1 min on 16 vCPUs (Intel Xeon).", "Our DFT code, r²SCAN single point (10 atoms, 648 k-points, spin-polarised): 65 s on 16 vCPUs (AMD EPYC).", "Together these used 2.7 vCPU-hours."]}}